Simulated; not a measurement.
{"formula": "SrPdTe", "space_group": "I4_1md", "property": "refractive index and optical absorption", "method": {"name": "r²SCAN+rVV10 by independent particles, moved to HSE06's gap, without excitons, local fields, phonons or spin–orbit coupling", "program": "dft", "known_error": "In our tests on 54 crystals with direct gaps over 1.2 eV, it missed the refractive index measured below the gap by 3% on average, while Abbe numbers were about a quarter too high, and absorption near the edge was often only half the measured."}, "notes": ["If p, d or f levels of Te form a band edge, spin–orbit coupling mixes them, which can brighten a weak or forbidden transition, though not one that parity forbids, and can shrink the spread between polarisations.", "The onsets share the error of HSE06's gap. In our tests on nine compounds of Pd, Pt or Ir without moments, none an oxide, fluoride or chloride, HSE06 missed the measured gap by 0.3 eV on average, either way.", "Coordinates of k are in the reciprocal axes of the conventional cell.", "The remaining notes are on the crystal's structure and ground state.", "Without spin–orbit coupling, a narrow gap in r²SCAN+rVV10 of a compound of Sb, Te, Hg or Tl can be too wide as well as too narrow."], "caution": "Some of these results are doubtful; see the notes after them.", "structure": {"cell": {"a": 4.452, "c": 16.213}, "sites": [["Sr", "4a", 0, 0, 0], ["Pd", "4a", 0, 0, 0.4223], ["Te", "4a", 0, 0, 0.5851]], "relaxed_in": "r²SCAN+rVV10", "starting_structure": "a calculated one from the Alexandria database"}, "values": {"refractive_index_at_long_wavelengths": 3.19, "electronic_permittivity": 10.2, "refractive_index_at_589_nm": 4.06, "refractive_index_at_589_nm_by_polarisation": {"across c": 3.8, "along c": 4.56}, "birefringence_at_long_wavelengths": 0.319, "birefringence_at_589_nm": 0.755, "abbe_number": null, "onset_of_direct_absorption_at_1_per_μm_eV": 1.3, "onset_above_band_gap_eV": 0.7, "onset_of_direct_absorption_at_10_per_μm_eV": 2.01, "direct_absorption_at_589_nm_per_μm": 14, "efficiency_of_an_ideal_solar_cell_0.5_μm_thick_by_direct_absorption_percent": 11.0}, "ground_state": {"method": "r²SCAN+rVV10", "program": "dft", "energy_above_hull_meV_per_atom": 104, "magnetic_order": "none"}, "notes_on_the_results": {"notes": ["Every transition is moved up by 0.40 eV, which makes the least direct gap 0.94 eV, as in HSE06. The band gap in HSE06 is 0.60 eV, and without phonons nothing is absorbed between the two.", "The transition across r²SCAN+rVV10's least direct gap, at a point near k = (0.4, 0, 1), is forbidden or nearly so: its Kane energy 2|p|²/m is under 0.01 eV. The first transition at that point whose mean Kane energy is 1 eV or more lies 1.34 eV higher.", "Direct absorption that is under 1 per μm, but can still matter in a thick piece, begins at the least direct gap of 0.94 eV.", "Some polarisation reaches 1 per μm at 1.27 eV, and at 1.44 eV all of them do, a spread of 0.16 eV. By axis, it is first reached at 1.44 eV across c and 1.27 eV along c.", "Up to 8 eV, the mean ε₂, smoothed by 0.1 eV, has a peak of 18 at 2.6 eV.", "Light of 589 nm lies above the direct gap, so the index there is the real part of a complex one, which we haven't tested and which can change fast with the wavelength. The mean index rises by 0.8932 from 656 to 486 nm, for an Abbe number of 3.4, which doesn't count, since the crystal absorbs at or near those wavelengths.", "Sunlight (AM1.5G) offers 62.1 mA/cm² above the band gap of 0.60 eV, of which a film 500 nm thick on a mirror, with no reflection at its front, absorbs 37.3 by direct transitions. With only the radiative loss of a perfect absorber with that gap, a film's efficiency would be 11.0%. With so indirect a gap a real film also absorbs with a phonon's help, as silicon does, and could be far more efficient.", "The remaining notes are on the crystal's structure and ground state.", "Another structure of this formula, one from Alexandria in space group P6_3/mmc, lies 36 meV per atom below the crystal."]}, "run_times": {"this_property": ["HSE06 single point with band energies, 2 runs (6 atoms, 147 k-points): 26 s (bands at 9 k-points) and 26 s (bands at 10 k-points) on 16 vCPUs (AMD EPYC).", "HSE06 single point (6 atoms, 147 k-points): 15 s on 16 vCPUs (AMD EPYC).", "r²SCAN+rVV10 single point with independent-particle optics (6 atoms, 243 k-points, 94 bands, k·p interpolation between the k-points): 42 s on 4 vCPUs (AMD EPYC).", "r²SCAN+rVV10 single point with independent-particle optics (6 atoms, 243 k-points, 1 k-point for the optics, 30 empty bands): 23 s on 4 vCPUs (AMD EPYC).", "Together these used 22 vCPU-minutes."]}}